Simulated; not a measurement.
{"formula": "LaCo2Al10", "space_group": "Cmcm", "property": "Bader charges", "method": {"name": "r²SCAN, with Bader's analysis of the density", "program": "our DFT code", "known_error": "In our tests on over 100 crystals, our DFT code's and VASP's mean charges of an element differed by 0.01 e in the median, and by about 0.3 e at most, in perchlorates, where our DFT code's match a calculation with all the electrons."}, "notes": ["Sites are numbered by element in the order of the structure's list, and are given only where an element's atoms differ by 0.05 e or more.", "A Bader charge is not an oxidation state: in a salt it's usually smaller, and in an alloy it also counts how the atoms share the space.", "Our own script averages the atoms' charges, and gives any maximum of the density on a bond between two like atoms of a non-metal or metalloid to those atoms.", "Electrons between the atoms, as in an electride, count as an atom's unless the density has a maximum there.", "The remaining notes are on the crystal's structure and ground state.", "r²SCAN puts the magnetic metals Cr, Fe and Co too low in energy beside many of their compounds, so one that has been made can seem unstable, most of all where that element is among its competing phases."], "values": {"mean_charges_e": {"La": 1.18, "Co": -2.86, "Al": 0.45}, "charges_of_unlike_sites_e": {"Al1": 0.61, "Al2": 0.38, "Al3": 0.44, "Al4": 0.33, "Al5": 0.51}, "mean_basin_volumes_Å3": {"La": 20.9, "Co": 23.7, "Al": 13.6}}, "structure": {"cell": {"a": 8.913, "b": 10.204, "c": 8.986}, "sites": [["La", "4c", 0, 0.122, 0.25], ["Co", "8d", 0.25, 0.25, 0], ["Al", "8e", 0.2281, 0, 0], ["Al", "8f", 0, 0.1627, 0.5997], ["Al", "8f", 0, 0.3779, 0.0525], ["Al", "8g", 0.1476, 0.6266, 0.25], ["Al", "8g", 0.2315, 0.3626, 0.25]], "relaxed_in": "r²SCAN", "starting_structure": "a guess, made by putting other elements into a known structure and scaling its cell"}, "ground_state": {"method": "r²SCAN", "program": "our DFT code", "energy_above_hull_meV_per_atom": 24, "magnetic_order": "none"}, "run_times": {"this_property": ["Our DFT code, r²SCAN single point with Bader charges (26 atoms, 240 k-points): 87 s on 16 vCPUs (AMD EPYC)."]}}